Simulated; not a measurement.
{"formula": "KMoO2F3", "space_group": "Imma", "property": "spin–orbit splittings at the band edges", "method": {"name": "r²SCAN with spin–orbit coupling", "program": "dft", "known_error": "In our tests on 11 semiconductors with no atom heavier than tellurium, r²SCAN's split-off energies were typically 5% under the measured ones (in Carrier and Wei, arXiv:cond-mat/0403409), while its gaps are usually too narrow, and its spin splittings have had only one test against measurement (Sakano et al., arXiv:1205.3005)."}, "notes": ["The bands, and so the gap, were made self-consistent with spin–orbit coupling, with no atom moved.", "The crystal has an inversion, which with time reversal keeps every level twofold, so no band's spins are split.", "Coordinates of k are in the reciprocal axes of the conventional cell.", "The remaining notes are on the crystal's structure and ground state.", "In a wide-gap oxide of Ti, V, Nb, Ta, Mo or W, the gap in r²SCAN is typically 0 to 15% below the measured edge of absorption, by our tests."], "values": {"r²SCAN_gap_without_the_coupling_eV": 3.92, "r²SCAN_gap_with_the_coupling_eV": 3.91, "valence_top_at": "zone-boundary point k = (0, 0, 1)", "conduction_bottom_at": "near k = (0, 0.4, 0)", "valence_spin_splitting_meV": 0, "valence_spin_splitting_coefficient_α_eV_Å": 0, "conduction_spin_splitting_meV": 0, "conduction_spin_splitting_coefficient_α_eV_Å": 0}, "structure": {"cell": {"a": 5.471, "b": 6.308, "c": 12.942}, "sites": [["K", "4e", 0, 0.25, 0.6389], ["Mo", "4e", 0, 0.25, 0.1231], ["O", "8i", 0.2587, 0.25, 0.459], ["F", "4c", 0.25, 0.25, 0.25], ["F", "8h", 0, 0.0438, 0.8396]], "relaxed_in": "r²SCAN", "starting_structure": "a calculated one from the Open Quantum Materials Database"}, "ground_state": {"method": "r²SCAN", "program": "dft", "energy_above_hull_meV_per_atom": 0, "magnetic_order": "none"}, "notes_on_the_results": {"notes": ["Without the coupling, neither edge is a threefold level that lies clear of the other bands, so no split-off energy is given."]}, "run_times": {"this_property": ["r²SCAN+SOC single point with band energies (14 atoms, 48 k-points, with a search for the band edges over many further k-points): 7 s on 16 vCPUs (AMD EPYC)."]}}